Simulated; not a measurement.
{"property": "core-level binding energies and their shifts (XPS)", "molecule": "F2", "molecule_name": "fluorine", "structure_from": "One conformer of a single free molecule, which r²SCAN+rVV10 in our DFT code relaxed from the learned potential OrbMol's. Some such vapours are largely dimers, and some of these compounds may never have been made.", "series": ["Core levels of the halogens, as free molecules, changing the halogen", "Core levels of fluorinating gases, as free molecules, changing the gas"], "definition": "A binding energy is the energy that takes one electron out of that atom's core shell, with the other electrons relaxed and the nuclei held, as in the main line of an X-ray photoelectron spectrum (XPS). It counts from the vacuum level. A shift is this line less the other, so that a positive one is a higher binding energy. Its initial-state part is the change in the depth of the shell's Kohn–Sham level without a hole, and its final-state part is the rest, which is negative where the hole is better screened. Satellites, multiplets and vibrations are left out.", "method": "Plane-wave PAW DFT in VASP 6.6.1, in r²SCAN, HSE06, RPBE and PBEsol, all on that one structure, with a cutoff of 450 eV, real-space projectors, Gaussian smearing of 0.05 eV and a cube 12 Å wide, with the Coulomb kernel cut off. The PAW file is F. Each energy is the difference of two self-consistent total energies, with and without the hole (ΔSCF). The hole is spherical and has no spin, and the rest of the core is frozen. The runs have no spin. The electron leaves the molecule. With a hole the bands' fillings are held, with few or no empty bands, so VASP's warnings of too few bands and of their order are expected. The energy is minimised until a step gains under 3 meV, or for at most 40 steps (twice, if those still gain over 30), in PBEsol from the ground state's orbitals, and then in each other functional from the last one's. That aims at the state which grows out of the ground state, though where the hole pulls an empty level down, electrons can drift into it. Charges are Bader's, from critic2, and count the hole's own. They're only a rough guide to a shift, since a hole makes its atom's basin swell, and the border between two atoms of one element moves easily.", "scale": "The calculation gives only differences, so each functional is made to match one measured line of each element, which no shift depends on: F 1s at 694.31 eV in HF gas (as given by Beach, 1985).", "known_errors": "Our lab check was on free molecules. r²SCAN missed 90 measured shifts between two gases or two atoms of one by 0.14 eV on average, or 7% of their mean size (HSE06 by 0.16 eV, RPBE by 0.21 eV and PBEsol by 0.17 eV), and by 0.8 at most, and had the right sign in 86 of the 86 of 0.2 eV or more. That met our own marks. On the molecules by which we chose the PAW files, r²SCAN's shifts differed on average from those of all-electron PySCF, whose whole core relaxes, by 0.03 eV for F (3%; 8 molecules; 0.01 eV in the final-state part alone). A line also depends on its structure: bonds 0.02 Å shorter moved one molecule's Hf 4f by 0.22 eV.", "second_code": "PySCF repeated the shifts on the same structures, also with a spherical hole that has no spin, but always in the line's own shell, and with the whole core relaxed. Its r²SCAN has all electrons, scalar relativity (X2C), and Dyall's triple-zeta basis, with its core functions on the hole's atom. That missed 84 of our check's measured shifts by 0.14 eV on average, or 7%, where VASP's r²SCAN missed them by 0.13. Its CCSD(T) correlates the valence of a Hartree–Fock state, in which our own script holds the hole as a fixed potential. It has no relativity, and def2-TZVP, which is uncontracted on the hole's atom. That missed 59 of our check's measured shifts by 0.07 eV on average, or 3%, where VASP's r²SCAN missed them by 0.10.", "lines": [{"line": "F 1s", "atom": "F1", "which_is": "F bonded to F", "atoms_like_it_with_itself": 2, "bond_lengths_ang": {"F": [1.4]}, "binding_energy_eV": {"r²SCAN": 696.75, "HSE06": 696.73, "RPBE": 696.67, "PBEsol": 696.84}, "shifts": [{"from": "free HF's F bonded to H", "eV": {"r²SCAN": 2.44, "HSE06": 2.42, "RPBE": 2.36, "PBEsol": 2.53}, "initial-state_part_in_r²SCAN_eV": 3.16, "final-state_part_in_r²SCAN_eV": -0.72}], "that_shift_in_PySCF": {"eV": {"r²SCAN": 2.37, "CCSD(T)": 2.47}}, "in_r²SCAN": {"bader_charge_without_and_with_the_hole_e": [0.0, 0.49]}}], "agreement_of_the_functionals": {"shifts_whose_sign_they_agree_on": 1, "shifts_whose_sign_they_disagree_on": 0, "their_mean_span": "0.17 eV, or 7% of the shifts' mean size"}, "structure": {"about": "In Å. The atoms with lines are numbered.", "atoms": ["F1 0.00 0.00 0.00", "F 1.40 0.03 0.02"]}, "run_times": ["a molecule's ground state and core hole in PySCF, in r²SCAN (2 atoms): 12 s on 16 vCPUs (Intel Xeon).", "a molecule's ground state and core hole in PySCF, in CCSD(T) (2 atoms): 7 s on 16 vCPUs (Intel Xeon)."]}